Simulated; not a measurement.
{"formula": "Rb3CaCe3S8", "space_group": "R-3m", "property": "electric field gradients and quadrupole couplings", "method": {"name": "r²SCAN+rVV10", "program": "dft", "known_error": "These runs use the DFT code's usual PAW data, as the ground state did."}, "notes": ["The gradients are for atoms at rest. Vzz is the tensor's principal value of largest size. A coupling is the size of eQVzz/h, for the isotope's tabulated quadrupole moment Q (Stone, IAEA, INDC(NDS)-0833, 2021). A site's number counts its element's sites in the structure's order.", "Spin–orbit coupling is left out, which can move the gradients at and beside Ce. In our tests it moved some heavy elements' by next to nothing, and Bi's in Bi₂Se₃ by over half.", "The gradients are those of the magnetic state, whose order, uneven filling of the orbitals or slight distortion can give a site a gradient or an asymmetry that the structure's symmetry forbids. Where it makes a site's atoms differ, the largest is given. An NQR line leaves out the hyperfine field of that order, which would split it.", "The remaining notes are on the crystal's structure and ground state.", "r²SCAN leaves the 4f electron of trivalent Ce at the Fermi level, which can make an insulator a metal. A partly filled 4f shell has several states in r²SCAN, and a calculation can end in one that is up to 0.1 eV per atom above the lowest.", "r²SCAN+rVV10 can give a metal moments that are too large, or that the real one lacks, and can choose the wrong order."], "caution": "Some of these results are doubtful; see the notes after them.", "values": {"sites": {"Rb": {"Vzz_1e21_V_per_m2": -5.1, "asymmetry": 0.69, "Vzz_axis": "along c", "isotope": "87Rb", "quadrupole_coupling_size_MHz": 16.5, "highest_NQR_line_MHz": 8.86}, "Ca": {"Vzz_1e21_V_per_m2": 1.31, "asymmetry": 0.0, "isotope": "43Ca", "quadrupole_coupling_size_MHz": 1.29, "highest_NQR_line_MHz": 0.277}, "Ce": {"Vzz_1e21_V_per_m2": null}, "S1": {"Vzz_1e21_V_per_m2": 0.12, "asymmetry": 0.0, "isotope": "33S", "quadrupole_coupling_size_MHz": 0.195, "highest_NQR_line_MHz": 0.097}, "S2": {"Vzz_1e21_V_per_m2": -1.06, "asymmetry": 0.76, "isotope": "33S", "quadrupole_coupling_size_MHz": 1.77, "highest_NQR_line_MHz": 0.967}}}, "structure": {"cell": {"a": 8.235, "c": 22.874}, "sites": [["Rb", "9d", 0.5, 0, 0.5], ["Ca", "3a", 0, 0, 0], ["Ce", "9e", 0.5, 0, 0], ["S", "6c", 0, 0, 0.2678], ["S", "18h", 0.1619, 0.8381, 0.6034]], "relaxed_in": "r²SCAN+rVV10", "starting_structure": "a calculated one from the Alexandria database"}, "ground_state": {"method": "r²SCAN+rVV10", "program": "dft", "energy_above_hull_meV_per_atom": 48, "magnetic_order": "ferromagnetic", "kind_of_order_is_decided_in_this_method": false}, "notes_on_the_results": {"notes": ["In 10²¹ V/m², Vzz comes out as +9.38 (asymmetry 0.09) at Ce. That isn't given as a value, since the f shell may be partly filled, and this calculation can't be relied on for which of its orbitals are filled.", "At Ca, S1 and S2, a coarser mesh of k-points may change the gradient by up to a quarter, or by 0.04 × 10²¹ V/m² where it is small.", "The remaining notes are on the crystal's structure and ground state.", "The magnetic order is undecided, since the lowest states are too close to rank with confidence.", "The ground state's Fermi level lies less than 0.1 eV above a gap of about 1.0 eV, with 1 electron between them for every 15 atoms, and less than 0.1 eV below a gap of about 0.4 eV, with 2 holes between them for every 15 atoms."]}, "run_times": {"this_property": ["r²SCAN+rVV10 single point with electric field gradients, 3 runs (15 atoms, 448 k-points, spin-polarised): 2.0 to 4.4 min each on 4 vCPUs (Intel Xeon), summing to 9.6 min.", "r²SCAN+rVV10 search for the lowest filling of the orbitals with electric field gradients (15 atoms, 448 k-points, spin-polarised): 15 min on 4 vCPUs (Intel Xeon).", "r²SCAN+rVV10 single point with electric field gradients on a coarser k-mesh as a check (15 atoms, 6×6×6 k-mesh, spin-polarised): 2.1 min on 4 vCPUs (Intel Xeon).", "Together these used 1.8 vCPU-hours."]}}